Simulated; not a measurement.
{"formula": "NaLuS2", "space_group": "R-3m", "property": "the gap and the moments in a hybrid functional", "method": {"name": "a hybrid functional, starting from the crystal as relaxed in r²SCAN", "program": "dft", "settings": {"hybrid": "PBE0"}, "run_in": "PBE0", "as_run": ["The DFT code calculated the crystal as relaxed in r²SCAN, with no atom moved, in PBE0, which has 25% exact exchange at every range, with the rest of exchange and correlation from PBE."], "in_general": "Bands and any moments are made self-consistent in the hybrid from the ground state's magnetic order, with atoms held and without spin–orbit coupling. The less a crystal screens, the more exact exchange it needs. In our tests against 125 nonmagnetic solids' measured gaps, HSE06 was mostly nearer where PBE0 gave under 5 eV, which averaged 0.5 too wide. PBE0 was nearer above. Beyond 6.5 eV both fell short. The DFT code gives the levels and the moments, and our own scripts find the band edges among them."}, "notes": ["The DFT code calculated the crystal as relaxed in r²SCAN, with no atom moved, in PBE0, which has 25% exact exchange at every range, with the rest of exchange and correlation from PBE."], "values": {"band_gap_by_PBE0_in_eV": 3.97}, "structure": {"cell": {"a": 3.886, "c": 19.825}, "sites": [["Na", "3a", 0, 0, 0], ["Lu", "3b", 0, 0, 0.5], ["S", "6c", 0, 0, 0.2414]], "relaxed_in": "r²SCAN", "starting_structure": "a measured one from the Crystallography Open Database"}, "notes_on_the_results": {"notes": ["Band gap (PBE0): 3.97 eV, indirect, from Γ to the zone-boundary point k = (0, 0.5, 1). The least direct gap is 5.06 eV, at the zone-boundary point k = (0, 0.5, 1). r²SCAN's own gap is 2.68 eV, and its least direct gap is 3.67 eV. Here k is in the reciprocal axes of the conventional cell."]}, "run_times": {"this_calculation": ["PBE0 single point with band energies (4 atoms, 108 k-points, bands at 2 k-points): 7 s on 16 vCPUs (AMD EPYC)."]}}